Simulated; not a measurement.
{"formula": "CaHfV2O8", "space_group": "I-4m2", "property": "band gap", "method": {"name": "HSE06, without phonons or spin–orbit coupling, but for the values that name the coupling", "program": "dft"}, "notes": ["The change that spin–orbit coupling makes to the gap is from HSE06 made self-consistent with it.", "Coordinates of k are in the reciprocal axes of the conventional cell."], "structure": {"cell": {"a": 6.985, "c": 6.128}, "sites": [["Ca", "2a", 0, 0, 0], ["Hf", "2c", 0, 0.5, 0.25], ["V", "2b", 0, 0, 0.5], ["V", "2d", 0, 0.5, 0.75], ["O", "8i", 0.1978, 0, 0.6646], ["O", "8i", 0.3219, 0, 0.06]], "relaxed_in": "r²SCAN", "starting_structure": "a calculated one from the Alexandria database"}, "values": {"band_gap_eV": 4.09, "gap_type": "direct", "valence_top_at": "Γ", "conduction_bottom_at": "Γ", "least_direct_gap_eV": 4.09, "band_gap_with_spin_orbit_eV": 4.09, "least_direct_gap_with_spin_orbit_eV": 4.09}, "ground_state": {"method": "r²SCAN", "program": "dft", "energy_above_hull_meV_per_atom": 5, "band_gap_eV": 2.98, "band_gap_with_spin_orbit_eV": 2.98, "magnetic_order": "none"}, "notes_on_the_results": {"notes": ["The valence bands are as high at a point near k = (0, 0, 0.19), to within 0.01 eV."], "on_the_method": {"known_error": "In our tests on 35 oxides of early transition metals to which it gave over 4 eV, HSE06's gap was always wider than the measured one, mostly an edge of absorption, by 1.0 eV on average."}}, "run_times": {"this_property": ["HSE06 single point with band energies, 2 runs (12 atoms, bands at 1 k-point): 13 s (3×3×3 k-mesh) and 29 s (4×4×4 k-mesh) on 16 vCPUs (AMD EPYC).", "HSE06+SOC single point with band energies (12 atoms, 3×3×3 k-mesh, bands at 1 k-point): 2.1 min on 16 vCPUs (AMD EPYC).", "Together these used 44 vCPU-minutes."]}}